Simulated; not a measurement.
{"formula": "BaSb", "space_group": "P-6m2", "property": "piezoelectric response", "method": {"name": "r²SCAN+rVV10, from the Berry phases and stresses of strained cells, the Born charges and the vibrations at Γ, at 0 K, with the response to a field in r²SCAN", "program": "dft", "known_error": "In our tests of r²SCAN on three crystals like wurtzite, d₃₃ was 2 to 20% from the measured one, and a soft crystal's coefficients, or those whose electrons' and atoms' parts largely cancel, can be much further off."}, "notes": ["The coefficients are the independent ones of one domain, in Voigt's notation, with x along a and y in the plane of a and b. e is for a held strain, and d for a free crystal. Both change sign in the inverted crystal.", "The values leave out spin–orbit coupling.", "The remaining notes are on the crystal's structure and ground state.", "With spin–orbit coupling a gap in r²SCAN+rVV10 is usually too narrow, so it needn't be nearer the real one than the gap without."], "caution": "Some of these results are doubtful; see the notes after them.", "values": {"largest_longitudinal_e_C_per_m2": 0.08, "largest_longitudinal_d_pC_per_N": 3.5, "largest_shear_d_pC_per_N": 7.1, "size_of_hydrostatic_d_pC_per_N": 0.0, "largest_longitudinal_g_mV_m_per_N": 40.3, "largest_thickness_coupling_k2_percent": 0.1, "largest_shear_thickness_coupling_k2_percent": 0.7, "largest_clamped_film_e31f_C_per_m2": 0.13, "largest_harvesting_figure_GPa": 0.2, "e_C_per_m2": {"e22": -0.08}, "d_pC_per_N": {"d22": -3.5}, "elastic_constants_GPa": {"C11": 55.6, "C12": 31.6, "C13": 13.1, "C33": 43.8, "C44": 18.8}}, "structure": {"cell": {"a": 5.434, "c": 6.685}, "sites": [["Ba", "1a", 0, 0, 0], ["Ba", "1d", "1/3", "2/3", 0.5], ["Sb", "2i", "2/3", "1/3", 0.2238]], "relaxed_in": "r²SCAN+rVV10", "starting_structure": "a calculated one from the Alexandria database"}, "ground_state": {"method": "r²SCAN+rVV10", "program": "dft", "energy_above_hull_meV_per_atom": 24, "magnetic_order": "none"}, "notes_on_the_results": {"notes": ["The longitudinal e is largest in size along the lattice's [1 −1 0], at −0.08 C/m². Of that, +0.01 comes from the electrons with the atoms held, and −0.09 from the atoms' shifts, to which the vibration at 123 cm⁻¹ (55% Ba and 45% Sb, by kinetic energy) gives −0.24.", "A plate's most nearly longitudinal thickness vibration has a coupling k² of up to 0.1%, with the plate's normal along the lattice's [1 −1 0]. Along it, the static permittivity with the cell held is 9.8, and the stiffness against stretching is 56 GPa. A shear thickness vibration's k² is up to 0.7%, with the normal along a. Its motion is along (x, y, z) = (0.00, 1.00, 0.00), with an e of 0.08 C/m² in size and a stiffness at zero field of 12.0 GPa. The static permittivity along that normal is 9.8.", "In a film that its substrate holds in the plane, the transverse coefficient e₃₁,f, which is the charge on its faces for a stretch in the plane, is up to 0.13 C/m² in size, with the film's normal along the lattice's [1 −1 0]. With that normal, e₃₁,f is +0.13 C/m² for a stretch along (x, y, z) = (0.50, 0.87, 0.00), against +0.02 for one across that. Of the +0.13, −0.02 comes from the electrons with the atoms held, and +0.15 from the atoms' shifts, to which the vibration at 123 cm⁻¹ (55% Ba and 45% Sb, by kinetic energy) gives +0.38. The harvesting figure e₃₁,f²/ε is up to 0.20 GPa, with the normal along the lattice's [1 −1 0], where the film's relative permittivity is 9.8.", "In size, the largest longitudinal d is 3.5 pC/N, along the lattice's [1 −1 0]. The largest voltage coefficient g of a plate with electrodes on its faces, which is d over the free crystal's permittivity, both along its normal, is 40.3 mV m/N, along the lattice's [1 −1 0]. The largest shear coefficient of any cut is 7.1 pC/N in size, with the field along a, and the shear in a plane that contains the field. The crystal isn't polar, so an equal pressure on all sides gives no polarisation.", "No total e here reaches 0.1 C/m², and two programs' values can differ by 0.02 C/m², so e and the figures that follow from it are rough.", "A run warned that its k-mesh is coarse for the Berry phase, since the states at two neighbouring points overlap by only 0.56. So e and the figures that follow from it may be off, by an amount that we haven't tested.", "The remaining notes are on the crystal's structure and ground state.", "Another structure of this formula, one from OQMD in space group P-62m, lies 22 meV per atom below the crystal.", "In r²SCAN+rVV10, a gap as narrow as this crystal's is often half the real one, or less."]}, "run_times": {"this_property": ["r²SCAN+rVV10 finite-difference Γ-point phonons with their ground state (4 atoms, 180 k-points): 13 s on 16 vCPUs (AMD EPYC).", "r²SCAN DFPT permittivity and Born charges with their ground state (4 atoms, 180 k-points, 2,700-point k-mesh for the density and further k-points of its own for the field's response): 5.7 min on 4 vCPUs (AMD EPYC).", "r²SCAN+rVV10 single point with Berry-phase polarisation, 5 runs (4 atoms, 180 k-points): 14 to 29 s each on 4 vCPUs (Intel Xeon), summing to 1.7 min.", "Together these used 33 vCPU-minutes."]}}